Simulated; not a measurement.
{"formula": "La3Cu2Au4", "space_group": "C2/m", "property": "Bader charges", "method": {"name": "r²SCAN, with Bader's analysis of the density", "program": "our DFT code", "known_error": "In our tests on over 100 crystals, our DFT code's and VASP's mean charges of an element differed by 0.01 e in the median, and by about 0.3 e at most, in perchlorates, where our DFT code's match a calculation with all the electrons."}, "notes": ["Sites are numbered by element in the order of the structure's list, and are given only where an element's atoms differ by 0.05 e or more.", "A Bader charge is not an oxidation state: in a salt it's usually smaller, and in an alloy it also counts how the atoms share the space.", "Our own script averages the atoms' charges, and gives any maximum of the density on a bond between two like atoms of a non-metal or metalloid to those atoms.", "Electrons between the atoms, as in an electride, count as an atom's unless the density has a maximum there.", "The values leave out spin–orbit coupling."], "values": {"mean_charges_e": {"La": 1.62, "Cu": -0.29, "Au": -1.07}, "charges_of_unlike_sites_e": {"Au1": -1.12, "Au2": -1.02}, "mean_basin_volumes_Å3": {"La": 21.9, "Cu": 17.7, "Au": 26.9}}, "structure": {"cell": {"a": 11.072, "b": 4.56, "c": 8.841, "beta": 110.73}, "sites": [["La", "2a", 0, 0, 0], ["La", "4i", 0.3339, 0, 0.3344], ["Cu", "4i", 0.3906, 0, 0.7176], ["Au", "4i", 0.0604, 0, 0.3831], ["Au", "4i", 0.2849, 0, 0.9329]], "relaxed_in": "r²SCAN", "starting_structure": "a calculated one from the Alexandria database"}, "ground_state": {"method": "r²SCAN", "program": "our DFT code", "energy_above_hull_meV_per_atom": 0, "magnetic_order": "none"}, "run_times": {"this_property": ["Our DFT code, r²SCAN single point with Bader charges (9 atoms, 480 k-points): 16 s on 16 vCPUs (AMD EPYC)."]}}